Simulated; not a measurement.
{"formula": "Ti4GeSbN2", "space_group": "P-6m2", "property": "electric field gradients and quadrupole couplings", "method": {"name": "r²SCAN", "program": "dft", "known_error": "In our tests on 74 crystals, 83 quadrupole couplings of various elements lay typically 10% from the measured ones, and within 25% four times in five, though small ones can be far off."}, "notes": ["The gradients are for atoms at rest. Vzz is the tensor's principal value of largest size. A coupling is the size of eQVzz/h, for the isotope's tabulated quadrupole moment Q (Stone, IAEA, INDC(NDS)-0833, 2021). A site's number counts its element's sites in the structure's order.", "Spin–orbit coupling is left out, which can move the gradients at and beside Sb. In our tests it moved some heavy elements' by next to nothing, and Bi's in Bi₂Se₃ by over half."], "caution": "Some of these results are doubtful; see the notes after them.", "values": {"sites": {"Ti1": {"Vzz_1e21_V_per_m2": 1.78, "asymmetry": 0.0, "isotope": "49Ti", "quadrupole_coupling_size_MHz": 10.6, "highest_NQR_line_MHz": 2.27}, "Ti2": {"Vzz_1e21_V_per_m2": 0.59, "asymmetry": 0.0, "isotope": "49Ti", "quadrupole_coupling_size_MHz": 3.5, "highest_NQR_line_MHz": 0.75}, "Ge": {"Vzz_1e21_V_per_m2": -19.8, "asymmetry": 0.0, "isotope": "73Ge", "quadrupole_coupling_size_MHz": 93.8, "highest_NQR_line_MHz": 15.6}, "Sb": {"Vzz_1e21_V_per_m2": -21.3, "asymmetry": 0.0, "Vzz_axis": "along c", "isotope": "121Sb", "quadrupole_coupling_size_MHz": 280, "highest_NQR_line_MHz": 84.1}, "N": {"Vzz_1e21_V_per_m2": -0.34, "asymmetry": 0.0, "isotope": "14N", "quadrupole_coupling_size_MHz": 0.169, "highest_NQR_line_MHz": 0.127}}}, "structure": {"cell": {"a": 3.164, "c": 12.64}, "sites": [["Ti", "2g", 0, 0, 0.3266], ["Ti", "2h", "1/3", "2/3", 0.1598], ["Ge", "1a", 0, 0, 0], ["Sb", "1d", "1/3", "2/3", 0.5], ["N", "2i", "2/3", "1/3", 0.2438]], "relaxed_in": "r²SCAN", "starting_structure": "a calculated one from the Open Quantum Materials Database"}, "ground_state": {"method": "r²SCAN", "program": "dft", "energy_above_hull_meV_per_atom": 114, "magnetic_order": "none"}, "notes_on_the_results": {"notes": ["By Löwdin's projections, Sb's p orbital along the axis of Vzz holds 1.39 electrons, and the two across it 1.12 each on average. These counts move charge from anions to cations, so they compare only between sites with like neighbours, and to about 0.03 electron. In our tests such counts followed large changes of a gradient, but not always those of about 10%.", "At Ti1, Ti2, Ge and N, a coarser mesh of k-points may change the gradient by up to a quarter, or by 0.04 × 10²¹ V/m² where it is small."]}, "run_times": {"this_property": ["r²SCAN single point with electric field gradients (8 atoms, 4,732 k-points): 17 s on 16 vCPUs (AMD EPYC).", "r²SCAN single point with electric field gradients (8 atoms, 2,000 k-points): 28 s on 4 vCPUs (AMD EPYC).", "r²SCAN single point (8 atoms, 1,024 k-points): 28 s on 4 vCPUs (AMD EPYC).", "Together these used 8.3 vCPU-minutes."]}}